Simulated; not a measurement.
{"formula": "Tm2YbS4", "space_group": "Pnma", "property": "band gap", "method": {"name": "HSE06, without phonons or spin–orbit coupling", "program": "our DFT code", "known_error": "In our tests on two compounds of divalent ytterbium, HSE06's gap without spin–orbit coupling was 0.3 and 0.85 eV narrower than the measured one."}, "notes": ["Real 4f levels can lie within the gap, and absorb light below it.", "HSE06 with spin–orbit coupling isn't set up here for magnets.", "Spin–orbit coupling, which is left out, may change this gap.", "The remaining notes are on the crystal's structure and ground state.", "Tm is calculated as trivalent, with its 4f electrons held in the core, so their moment and levels are left out. Its PAW file is pslibrary's, regenerated with an added f projector that was set by agreement with VASP.", "r²SCAN binds trivalent Yb too weakly, by about 0.6 eV for each Yb atom beyond its usual error, and divalent YbCl₂ by 0.4, in our tests against measurement.", "The ground state's values with spin–orbit coupling are our DFT code's without it, plus the changes that VASP finds in r²SCAN, since our DFT code can't add it with our PAW files that hold 4f electrons in the core."], "caution": "Some of these results are doubtful; see the notes after them.", "values": {"band_gap_eV": 0.93, "gap_type": "direct", "valence_top_at": "Γ", "conduction_bottom_at": "Γ", "least_direct_gap_eV": 0.93, "band_gap_with_spin_orbit_eV": null}, "structure": {"cell": {"a": 12.743, "b": 3.817, "c": 12.891}, "sites": [["Tm", "4c", 0.1083, 0.25, 0.0813], ["Tm", "4c", 0.1465, 0.25, 0.7017], ["Yb", "4c", 0.3692, 0.25, 0.9163], ["S", "4c", 0.0331, 0.25, 0.8811], ["S", "4c", 0.2164, 0.25, 0.2632], ["S", "4c", 0.2555, 0.25, 0.5237], ["S", "4c", 0.4714, 0.25, 0.1161]], "relaxed_in": "r²SCAN", "starting_structure": "a calculated one from the Materials Project"}, "ground_state": {"method": "r²SCAN", "program": "our DFT code", "energy_above_hull_meV_per_atom": 0, "band_gap_eV": 0.0, "band_gap_with_spin_orbit_eV": 0.0, "magnetic_order_without_the_4f_moments_of_Tm": "ferromagnetic", "kind_of_order_is_decided_in_this_method": false}, "notes_on_the_results": {"notes": ["HSE06 loses the moments that r²SCAN has, so its result is for a state without any.", "The structure was relaxed as a metal's, since r²SCAN leaves it no gap.", "The remaining notes are on the crystal's structure and ground state.", "The magnetic order is undecided, since no order with opposed spins was tried. DFT often gives a metal weak moments, outside its 4f shells, that the real one lacks, so this one's may not be real. In the real crystal, ordered 4f spins can induce such weak moments, and set their order.", "r²SCAN puts ytterbium's filled 4f states too high, which often closes a gap, and then makes its magnetic order unreliable. In that functional the crystal's electrons nearly fill whole bands, so the real one may well be a semiconductor.", "Spin–orbit coupling takes the ground state's density of states at the Fermi level from 0.34 to 0.65 per eV per atom. So large a change may come from a sharp peak, and is then unreliable.", "The moments vanish in a run with spin–orbit coupling, so the magnetic order that is given may exist only without it.", "Its moment on Yb probably comes from its 4f states lying too high, since divalent Yb has none."]}, "run_times": {"this_property": ["Our DFT code, HSE06 single point with band energies, 2 runs (28 atoms, 24 k-points, spin-polarised): 18 min (bands at 4 k-points) and 25 min (bands at 10 k-points) on 32 vCPUs (AMD EPYC)."]}}